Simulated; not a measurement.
{"formula": "LiAg3F4", "space_group": "Pmn2_1", "property": "relaxed structure and formation energy", "method": {"name": "r²SCAN", "program": "dft", "known_error": "On oxides and halides in our tests, it missed measured formation enthalpies by 0.07 eV per atom and volumes by 1% on average. Its competing phases and elements may have used any of our builds. Put on one zero, their energies agreed within 0.13 meV per atom in nine of ten, but about one magnetic run in fifty ended in another state."}, "notes": ["A learned potential took the relaxation's first steps, and DFT finished it. No distortion of lower symmetry was looked for, except any that an order of spins or orbitals brings, so the crystal may be unstable against one.", "The hull is built from a list of measured and predicted phases of these elements, in the same method. Most of those were relaxed by a learned potential and then loosely by DFT, which in a few left the potential's cell as it was.", "In our tests the cohesive energies of 22 transition metals missed by 0.4 eV per atom on average, and a compound carries its elements' errors in proportion.", "A label such as Ag1 counts that element's sites, in the structure's order.", "The formation energy is relative to bcc Li, fcc Ag and F₂ molecules.", "Our list of phases has no other structure of this formula, so none was compared.", "r²SCAN puts Cu's and Ag's filled d levels too high, so such a compound's gap is typically 1 to 2 eV too narrow, and can close."], "values": {"formation_energy_eV_per_atom": -1.589, "energy_above_hull_meV_per_atom": 73, "cohesive_energy_eV_per_atom": 3.3, "band_gap_eV": 1.0, "gap_is_direct": false, "least_direct_gap_eV": 1.03, "density_g_per_cm3": 5.65, "volume_Å3_per_atom": 14.94, "magnetic_order": "none", "dimensions_of_bonding": 3, "is_polar": true, "nearest_neighbours_Å": {"Li–F": 1.83, "Ag–F": 2.27}, "neighbours": {"Li": "4 F (1 at 1.83, 2 at 1.85 and 1 at 1.87 Å) [LiF₄, with angles of 102, 103, 114 and 117°]", "Ag1": "5 F (4 at 2.27 to 2.45 and 1 at 2.78 Å) and 2 Ag at 2.96 Å", "Ag2": "5 F at 2.28 to 2.64 Å and 2 Ag at 2.78 and 2.96 Å", "F1": "1 Li at 1.87 Å and 3 Ag (1 at 2.27 and 2 at 2.33 Å)", "F2": "1 Li at 1.83 Å and 4 Ag (2 at 2.35, 1 at 2.45 and 1 at 2.78 Å)", "F3": "1 Li at 1.85 Å and 4 Ag at 2.28 to 2.64 Å"}, "shortest_distances_of_other_pairs_Å": {"Li–Ag": 3.18}, "lowest_mixture_of_other_formulas": [{"formula": "AgF", "space_group": "P6_3/mmc", "share_of_atoms": 0.75, "formation_energy_eV_per_atom": -1.159, "structure_is_from": "our own calculations"}, {"formula": "LiF", "space_group": "Fm-3m", "share_of_atoms": 0.25, "formation_energy_eV_per_atom": -3.171, "structure_is_from": "the Materials Project"}], "energy_above_that_mixture_meV_per_atom": 73}, "structure": {"cell": {"a": 6.944, "b": 6.857, "c": 5.02}, "sites": [["Li", "2a", 0, 0.2087, 0], ["Ag", "2a", 0, 0.8489, 0.4219], ["Ag", "4b", 0.1999, 0.6818, 0.9538], ["F", "2a", 0, 0.1784, 0.3694], ["F", "2a", 0, 0.9548, 0.8873], ["F", "4b", 0.2238, 0.3499, 0.9411]], "relaxed_in": "r²SCAN", "before_relaxation": {"source": "a calculated one from the Alexandria database", "space_group": "Pmn2_1", "cell": {"a": 7.069, "b": 6.896, "c": 5.274}, "sites": [["Li", "2a", 0, 0.2072, 0], ["Ag", "2a", 0, 0.8442, 0.419], ["Ag", "4b", 0.2011, 0.6841, 0.9577], ["F", "2a", 0, 0.1749, 0.3583], ["F", "2a", 0, 0.9516, 0.8743], ["F", "4b", 0.2242, 0.3511, 0.9358]]}}, "notes_on_the_results": {"notes": ["Through its 4 F, Li shares edges with 3 Ag, and corners with 9 Ag. Through its 5 F, each Ag shares edges with 1 Li and 4 Ag, and corners with 3 Li and 6 Ag (Ag–F–Ag 72 to 154°).", "The AgF in the mixture lies 20 meV per atom below a measured form, which is in space group Fm-3m (COD 9008598).", "No lower state came from starting with parallel or opposed spins.", "The band gap is indirect, from the zone-boundary point k = (0, 0.5, 0) to Γ. The least direct gap lies at Γ. Here k is in the reciprocal axes of the conventional cell."]}, "run_times": {"relaxation_and_ground_state": ["The learned potential PET-MAD, first guess at the structure, which DFT may not use (16 atoms): 15 s on 4 vCPUs (AMD EPYC).", "r²SCAN single point, 4 runs (16 atoms): from 10 s (24 k-points, light settings) to 33 s (160 k-points) on 4 vCPUs (Intel Xeon), summing to 90 s.", "r²SCAN relaxation (16 atoms, 72 k-points, 6 steps): 20 s on 16 vCPUs (Intel Xeon).", "r²SCAN single point with band energies (16 atoms, 48 k-points, bands at 78 k-points): 21 s on 16 vCPUs (Intel Xeon).", "r²SCAN single point with band energies (16 atoms, 48 k-points, bands at 37 k-points): 31 s on 4 vCPUs (Intel Xeon).", "Together these used 20 vCPU-minutes."]}}